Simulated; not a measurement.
{"film": "amorphous Ta₂O₅", "guest": "Pt", "method": "Plane-wave PAW DFT in our DFT code, at Γ, in fixed periodic cells with one added atom of the guest. Many starts were proposed by a learned potential, and r²SCAN found every structure here, with a cutoff of 330 eV, coarse grids and a held total spin. Energies are single points at those structures, with a free spin and the program's search for lower electronic states, in r²SCAN, r²SCAN+rVV10 and PBEsol at 570 eV, and in HSE06 and DD-PBE0 at 510 eV. (The cutoffs are smooth, and the program's warnings quote their upper ends, 10% higher.) Another method may prefer another site, spin or path than r²SCAN's. DD-PBE0 is PBE0 with 1/ε∞ of exact exchange, here 0.23. A full shell with a wide gap was tested for a magnetic state only in r²SCAN. There is no spin–orbit coupling, and no thermal or zero-point term. A cell's highest filled and lowest empty Kohn–Sham levels are given where they lie at the guest, shifted for its images, which can put them outside the gap.", "cells": "The film is modelled by 6 periodic cells, with no surface, which were chosen from 8 for a low energy and a wide gap. First the learned potential PET-MAD-S 1.6 quenched them from the melt at a median rate of about 70 K/ps, with springs to keep hot anions from pairing. r²SCAN, in an earlier build of our DFT code, then aged each by keeping whichever of over 100 local disturbances lowered it, and r²SCAN+rVV10 relaxed it to zero stress. This record uses 3 of them.", "check_against_measurements": "We found no measured energy of solution or charge level to check these against. Ten ions' bonds in silica, two silicate glasses and As₂Se₃ were a mean of 3.7% from those in X-ray absorption, and mostly too long, which missed our mark of 3%. The measured ions have compensating charges nearby, which these lack, and six are in a glass of another composition.", "known_errors": "Cells scatter by a median 0.14 eV, and in 10 trials another seed's first search moved the stablest energy by a mean of 0.15 eV (each about 6% of a typical one), and at worst by 0.65 eV. In cells four times as large, 9 energies at charge +1 moved by a mean of 0.02 eV (about 1%), 16 at +2 by 0.10 eV (2%), and 10 at higher charges by 0.25 eV (5%), and at worst by 0.53 eV. About a tenth of charged sites have a potential that is centred away from the guest, and can be further off. VASP's r²SCAN, at the same structures, differed from 21 energies of solution by a mean of 0.04 eV (1.5%). A search twice as hard found a site over 0.1 eV lower for 16 of 81 charges, and ended that much higher for 3. Real films have rarer and deeper sites, and other defects, than a few small cells do, and their density may differ.", "film_alone": {"atoms_in_a_cell": {"O": 75, "Ta": 30}, "density_g_per_cm3": 7.82, "r²SCAN_permittivity_at_Γ_as_a_median_of_three_cells": {"static": 22.33, "optical": 4.35}, "gap_at_Γ_eV": {"r²SCAN": 3.74, "r²SCAN+rVV10": 3.73, "PBEsol": 3.27, "HSE06": 4.81, "DD-PBE0": 5.39}}, "definitions": "An energy of solution is that of moving one atom from its own crystal (fcc Pt, relaxed in each semilocal method on a dense mesh), or from the vacuum, to the lowest site found in a cell. Any electrons go to or from the middle of that method's gap. A real contact sets another Fermi level, and each eV higher adds the charge × 1 eV, so a negative energy needn't mean that the metal dissolves. A charge is the whole cell's, and needn't be the guest's oxidation state. Its images are corrected by Kumagai and Oba's scheme. Charges from −1 to +4 were tried. A learned potential relaxed over 100 starts in a cell, in its voids and its bonds, and at each charge r²SCAN relaxed the lowest few and some others. In cell 1 r²SCAN also started from low sites found there for Co, Ir and Sn. In cell 2 r²SCAN also started from low sites found there for V, Rh and Ge. In cell 3 r²SCAN also started from low sites found there for W, Sc and Ru. The guest replaces no atom, so a slow reaction with the film could end lower. A charge has values only if r²SCAN leaves no loose electron, hole or spin in the film in at least half of the cells, though the film's own bonds may take up or give a pair of electrons. A level under 0 or over the gap lies in a band. Two of the film's atoms count as bonded up to 0.33 Å over their covalent radii's sum, unless both are Si, Ge, B or P and they share two or more N, O or C neighbours. A bond is listed as broken or made only if their distance also changes by over 0.5 Å, and a metal's contacts with metals, Si or Ge aren't listed.", "stablest_charge_at_mid-gap": {"r²SCAN": "+2", "r²SCAN+rVV10": "+2", "PBEsol": "+2", "HSE06": "+2", "DD-PBE0": "+2"}, "its_mean_energy_of_solution_eV": {"from_its_crystal": {"r²SCAN": 1.47, "r²SCAN+rVV10": 1.38, "PBEsol": 1.63}, "from_the_free_atom": {"r²SCAN": -4.2, "r²SCAN+rVV10": -4.73, "PBEsol": -4.79, "HSE06": -3.91, "DD-PBE0": -3.9}}, "references'_moments_μB": {"the_free_atom": 2.0}, "mean_charge_levels_over_the_valence_edge_eV": {"r²SCAN": {"+4/+2": 1.05, "+2/0": 2.22, "0/−1": 3.52}, "r²SCAN+rVV10": {"+4/+2": 1.05, "+2/0": 2.21, "0/−1": 3.5}, "PBEsol": {"+4/+2": 0.9, "+2/0": 1.91, "0/−1": 3.3}, "HSE06": {"+4/+2": 1.71, "+2/0": 3.02, "0/−1": 4.42}, "DD-PBE0": {"+4/+2": 1.99, "+2/0": 3.3, "0/−1": 4.69}}, "methods_agree_on": {"the_stablest_charge": true, "the_sign_from_its_crystal": true, "the_sign_from_the_free_atom": true}, "by_charge": {"−1": {"mean_from_its_crystal_eV": {"r²SCAN": 3.83, "r²SCAN+rVV10": 3.71, "PBEsol": 3.84}, "mean_from_the_free_atom_eV": {"r²SCAN": -1.84, "r²SCAN+rVV10": -2.4, "PBEsol": -2.58, "HSE06": -0.65, "DD-PBE0": -0.71}, "r²SCAN_lowest_sites": {"cell 1": {"charge_correction_in_that_eV": 0.07, "film's_bonds_changed": "none", "neighbours_Å": "O 2.00, O 2.03, O 2.42", "guest's_Bader_charge_e": 0.11, "cell's_moment_μB": 1.0}, "cell 2": {"from_its_crystal_eV": 3.99, "charge_correction_in_that_eV": 0.1, "film's_bonds_changed": "none", "guest's_Bader_charge_e": -0.25, "cell's_moment_μB": 1.0, "guest's_Hirshfeld_moment_μB": 0.59, "highest_filled_level": {"over_the_film's_valence_edge_eV": 1.97, "share_on_the_guest": 0.39}, "lowest_empty_level": {"over_the_film's_valence_edge_eV": 3.15, "share_on_the_guest": 0.5}}, "cell 3": {"from_its_crystal_eV": 3.71, "charge_correction_in_that_eV": 0.08, "film's_bonds_changed": "none", "neighbours_Å": "O 2.19, O 2.42, O 2.52, Ta 2.69, Ta 2.83, Ta 2.92", "guest's_Bader_charge_e": -0.39, "cell's_moment_μB": 1.0, "guest's_Hirshfeld_moment_μB": 0.43, "highest_filled_level": {"over_the_film's_valence_edge_eV": 2.08, "share_on_the_guest": 0.34}, "lowest_empty_level": {"over_the_film's_valence_edge_eV": 3.01, "share_on_the_guest": 0.39}}}}, "0": {"mean_from_its_crystal_eV": {"r²SCAN": 2.18, "r²SCAN+rVV10": 2.08, "PBEsol": 2.18}, "mean_from_the_free_atom_eV": {"r²SCAN": -3.49, "r²SCAN+rVV10": -4.03, "PBEsol": -4.24, "HSE06": -2.67, "DD-PBE0": -2.7}, "r²SCAN_lowest_sites": {"cell 1": {"film's_bonds_changed": {"broken": {"Ta–O": 4}, "made": {"Ta–O": 6}}, "neighbours_Å": "O 1.99, O 2.02, Ta 2.52", "guest's_Bader_charge_e": 0.18, "cell's_moment_μB": 0, "highest_filled_level": {"over_the_film's_valence_edge_eV": 1.08, "share_on_the_guest": 0.67}}, "cell 2": {"from_its_crystal_eV": 2.25, "film's_bonds_changed": "none", "neighbours_Å": "O 2.02, O 2.02, Ta 2.66", "guest's_Bader_charge_e": 0.15, "cell's_moment_μB": 0, "highest_filled_level": {"over_the_film's_valence_edge_eV": 1.17, "share_on_the_guest": 0.58}}, "cell 3": {"from_its_crystal_eV": 2.07, "film's_bonds_changed": "none", "neighbours_Å": "O 2.01, O 2.02, O 2.34, Ta 2.59", "guest's_Bader_charge_e": 0.03, "cell's_moment_μB": 0, "highest_filled_level": {"over_the_film's_valence_edge_eV": 0.93, "share_on_the_guest": 0.5}}}}, "+1": {"mean_from_its_crystal_eV": {"r²SCAN": 2.17, "r²SCAN+rVV10": 2.08, "PBEsol": 2.43}, "mean_from_the_free_atom_eV": {"r²SCAN": -3.5, "r²SCAN+rVV10": -4.03, "PBEsol": -3.98, "HSE06": -2.94, "DD-PBE0": -2.94}, "r²SCAN_lowest_sites": {"cell 1": {"charge_correction_in_that_eV": 0.04, "film's_bonds_changed": "none", "neighbours_Å": "O 2.00, O 2.02, O 2.26, Ta 2.87", "guest's_Bader_charge_e": 0.56, "cell's_moment_μB": 1.0, "guest's_Hirshfeld_moment_μB": 0.67, "highest_filled_level": {"over_the_film's_valence_edge_eV": 1.61, "share_on_the_guest": 0.5}, "lowest_empty_level": {"over_the_film's_valence_edge_eV": 3.01, "share_on_the_guest": 0.53}}, "cell 2": {"from_its_crystal_eV": 2.18, "charge_correction_in_that_eV": 0.02, "film's_bonds_changed": {"made": {"Ta–O": 1}}, "neighbours_Å": "O 1.99, O 2.04, O 2.35", "guest's_Bader_charge_e": 0.58, "cell's_moment_μB": 1.0, "guest's_Hirshfeld_moment_μB": 0.74, "highest_filled_level": {"over_the_film's_valence_edge_eV": 1.04, "share_on_the_guest": 0.6}, "lowest_empty_level": {"over_the_film's_valence_edge_eV": 2.63, "share_on_the_guest": 0.65}, "atoms_within_3.6_Å_of_the_guest_xyz": "O -1.53 1.09 0.64; O 1.48 -1.02 -0.98; O -1.10 -1.23 -1.67; Ta 0.62 -0.26 -2.56; O 0.57 2.62 0.89; O -0.62 1.07 -2.84; O 0.43 -2.14 2.24; O -2.71 -1.52 0.61; O -1.82 -0.71 2.81; Ta -1.24 3.18 0.34; Ta -1.63 -2.89 -1.11; Ta -3.46 0.62 0.63"}, "cell 3": {"from_its_crystal_eV": 2.16, "charge_correction_in_that_eV": 0.02, "film's_bonds_changed": "none", "neighbours_Å": "O 2.04, O 2.07, O 2.28", "guest's_Bader_charge_e": 0.45, "cell's_moment_μB": 1.0, "guest's_Hirshfeld_moment_μB": 0.63, "highest_filled_level": {"over_the_film's_valence_edge_eV": 1.27, "share_on_the_guest": 0.49}, "lowest_empty_level": {"over_the_film's_valence_edge_eV": 2.7, "share_on_the_guest": 0.56}}}}, "+2": {"mean_from_its_crystal_eV": {"r²SCAN": 1.47, "r²SCAN+rVV10": 1.38, "PBEsol": 1.63}, "mean_from_the_free_atom_eV": {"r²SCAN": -4.2, "r²SCAN+rVV10": -4.73, "PBEsol": -4.79, "HSE06": -3.91, "DD-PBE0": -3.9}, "r²SCAN_lowest_sites": {"cell 1": {"charge_correction_in_that_eV": 0.2, "film's_bonds_changed": "none", "neighbours_Å": "O 1.94, O 2.04, O 2.04, O 2.08", "guest's_Bader_charge_e": 0.92, "cell's_moment_μB": 0, "highest_filled_level": {"over_the_film's_valence_edge_eV": 0.74, "share_on_the_guest": 0.58}}, "cell 2": {"from_its_crystal_eV": 1.68, "charge_correction_in_that_eV": 0.15, "film's_bonds_changed": "none", "neighbours_Å": "O 2.00, O 2.05, O 2.09, O 2.12", "guest's_Bader_charge_e": 0.97, "cell's_moment_μB": 0, "highest_filled_level": {"over_the_film's_valence_edge_eV": 0.41, "share_on_the_guest": 0.6}, "lowest_empty_level": {"over_the_film's_valence_edge_eV": 2.85, "share_on_the_guest": 0.37}}, "cell 3": {"from_its_crystal_eV": 1.33, "charge_correction_in_that_eV": 0.18, "film's_bonds_changed": {"made": {"Ta–O": 1}}, "neighbours_Å": "O 1.97, O 1.99, O 2.02, O 2.05", "guest's_Bader_charge_e": 0.88, "cell's_moment_μB": 0, "highest_filled_level": {"over_the_film's_valence_edge_eV": 0.7, "share_on_the_guest": 0.51}, "atoms_within_3.6_Å_of_the_guest_xyz": "O 0.76 0.01 -1.82; O -1.62 0.27 -1.11; O 1.61 -0.36 1.17; O -1.03 -0.30 1.75; Ta -2.56 0.54 0.82; Ta 0.47 -1.68 2.17; O -0.41 -2.85 1.03; Ta -0.91 -0.21 -2.96; O -0.05 3.03 1.00; O 1.15 -2.83 -1.38; O -1.22 -2.24 -2.33; O -3.36 -1.17 0.39"}}}, "+3": {"mean_from_its_crystal_eV": {"r²SCAN": 2.5, "r²SCAN+rVV10": 2.42, "PBEsol": 2.63}, "mean_from_the_free_atom_eV": {"r²SCAN": -3.17, "r²SCAN+rVV10": -3.69, "PBEsol": -3.78, "HSE06": -3.02, "DD-PBE0": -2.99}, "r²SCAN_lowest_sites": {"cell 2": {"charge_correction_in_that_eV": 0.3, "film's_bonds_changed": {"broken": {"Ta–O": 3}, "made": {"Ta–O": 2}}, "neighbours_Å": "O 1.96, O 2.02, O 2.06, O 2.07, O 2.19", "guest's_Bader_charge_e": 1.36, "cell's_moment_μB": 1.0, "guest's_Hirshfeld_moment_μB": 0.66, "highest_filled_level": {"over_the_film's_valence_edge_eV": 0.19, "share_on_the_guest": 0.5}, "lowest_empty_level": {"over_the_film's_valence_edge_eV": 1.9, "share_on_the_guest": 0.59}}, "cell 3": {"from_its_crystal_eV": 2.37, "charge_correction_in_that_eV": 0.46, "film's_bonds_changed": {"made": {"Ta–O": 1}}, "neighbours_Å": "O 1.89, O 1.96, O 1.97, O 2.04", "guest's_Bader_charge_e": 1.17, "cell's_moment_μB": 1.0, "guest's_Hirshfeld_moment_μB": 0.48, "highest_filled_level": {"over_the_film's_valence_edge_eV": 0.06, "share_on_the_guest": 0.46}, "lowest_empty_level": {"over_the_film's_valence_edge_eV": 0.91, "share_on_the_guest": 0.45}}}}, "+4": {"mean_from_its_crystal_eV": {"r²SCAN": 3.11, "r²SCAN+rVV10": 3.01, "PBEsol": 3.11}, "mean_from_the_free_atom_eV": {"r²SCAN": -2.56, "r²SCAN+rVV10": -3.1, "PBEsol": -3.31, "HSE06": -2.51, "DD-PBE0": -2.49}, "r²SCAN_lowest_sites": {"cell 1": {"charge_correction_in_that_eV": 0.92, "film's_bonds_changed": "none", "neighbours_Å": "O 1.93, O 2.03, O 2.04, O 2.04, O 2.05, O 2.12", "guest's_Bader_charge_e": 1.64, "cell's_moment_μB": 0, "lowest_empty_level": {"over_the_film's_valence_edge_eV": 1.88, "share_on_the_guest": 0.43}, "atoms_within_3.6_Å_of_the_guest_xyz": "O 0.83 1.29 1.18; O 0.99 1.20 -1.31; O -0.97 -1.42 -1.09; O -0.54 -0.68 1.85; O -1.24 1.60 -0.36; O 1.34 -1.64 -0.03; Ta 0.73 -2.14 -1.84; Ta 0.40 2.94 -0.02; Ta 0.65 0.66 3.04; O 1.41 -0.83 -2.87; O -3.13 -0.04 -1.65"}, "cell 2": {"from_its_crystal_eV": 3.24, "charge_correction_in_that_eV": 0.5, "film's_bonds_changed": {"broken": {"Ta–O": 3}, "made": {"Ta–O": 2}}, "neighbours_Å": "O 1.97, O 1.97, O 1.98, O 2.06, O 2.09, O 2.11", "guest's_Bader_charge_e": 1.59, "cell's_moment_μB": 0, "highest_filled_level": {"over_the_film's_valence_edge_eV": 0.09, "share_on_the_guest": 0.33}, "lowest_empty_level": {"over_the_film's_valence_edge_eV": 2.77, "share_on_the_guest": 0.34}, "atoms_within_3.6_Å_of_the_guest_xyz": "O -1.21 1.42 0.61; O 0.23 0.97 -1.71; O -1.54 -0.92 -0.83; O -0.55 -0.89 1.77; O 1.18 -1.29 -1.14; O 1.59 0.83 1.10; Ta -0.63 -2.14 -1.99; Ta -1.58 0.58 2.48; Ta -0.78 2.79 -1.14; O -0.03 -3.13 -0.08; O 2.82 0.92 -1.13; O 1.01 3.12 -0.41; Ta 1.89 0.10 -2.72; O 1.40 -2.46 1.93; Ta 1.99 -2.86 0.06; O -0.09 1.99 2.91; Ta 3.50 0.26 0.61; Ta -0.65 -3.01 1.82; O 0.28 -1.16 -3.38"}, "cell 3": {"from_its_crystal_eV": 2.76, "charge_correction_in_that_eV": 0.55, "film's_bonds_changed": {"broken": {"Ta–O": 3}, "made": {"Ta–O": 4}}, "guest's_Bader_charge_e": 1.61, "cell's_moment_μB": 0, "highest_filled_level": {"over_the_film's_valence_edge_eV": -0.18, "share_on_the_guest": 0.27}, "lowest_empty_level": {"over_the_film's_valence_edge_eV": 2.26, "share_on_the_guest": 0.41}, "atoms_within_3.6_Å_of_the_guest_xyz": "O 0.11 1.79 0.83; O 0.77 0.65 -1.70; O 1.79 -0.05 0.94; O -0.48 -0.49 1.91; O -1.77 0.41 -0.91; O -0.16 -2.00 -0.93; Ta 1.29 -1.77 1.87; Ta -1.04 0.73 -2.84; O -2.48 1.32 1.46; Ta -1.05 1.71 2.52; O 2.36 -1.35 -1.87; Ta 2.11 2.06 1.62; Ta 2.88 0.43 -1.69; O 1.99 -2.70 0.46; O 2.85 2.08 -0.23"}}}}, "doubts": ["Some of these results are doubtful; see the notes after them."], "notes_on_the_results": {"doubts": ["At charge −1 in cell 1, in r²SCAN, r²SCAN+rVV10, PBEsol, HSE06 and DD-PBE0, an electron lies in the film, away from the guest.", "At charge 0 in cell 1, the film ends 0.21 eV lower in r²SCAN once the guest is taken out again, and that gain isn't counted."]}, "run_times": ["the guest's starting places, by geometry alone, 3 runs: 5 to 6 s each on 4 vCPUs (AMD EPYC 9755).", "relaxations with a learned potential, and not DFT, 36 runs (106 atoms): 3 to 22 s each on one shared H100.", "relaxations at each charge, in r²SCAN at the searches' cutoff, in our DFT code, 3 runs (106 atoms): 186 to 201 s each on one H100.", "relaxations at each charge, in r²SCAN at the searches' cutoff, in our DFT code, 18 runs (106 atoms): 402 to 1,361 s each on 4 vCPUs (AMD EPYC 9755).", "relaxations of the film with the guest taken out, in r²SCAN at the searches' cutoff, in our DFT code, 6 runs (105 atoms): 104 to 667 s each on 4 vCPUs (AMD EPYC 9755).", "single points in r²SCAN, with the search for lower states, in our DFT code, 4 runs (105 atoms): 110 to 325 s each on 8 vCPUs (AMD EPYC 9755).", "single points in r²SCAN, then r²SCAN+rVV10, then PBEsol, with the search for lower states, in our DFT code, 21 runs (105 to 106 atoms): 105 to 573 s each on 8 vCPUs (AMD EPYC, AMD EPYC 9755).", "single points in HSE06, then DD-PBE0, with the search for lower states, in our DFT code, 3 runs (105 atoms): 15 to 18 s each on one H200.", "single points in HSE06, then DD-PBE0, with the search for lower states, in our DFT code, 18 runs (106 atoms): 29 to 64 s each on one H100.", "the free atom in r²SCAN, in our DFT code (1 atoms): 597 s on 8 vCPUs (Intel Xeon).", "the free atom in r²SCAN+rVV10, in our DFT code (1 atoms): 1,055 s on 8 vCPUs (Intel Xeon).", "the free atom in PBEsol, in our DFT code (1 atoms): 42 s on 8 vCPUs (AMD EPYC).", "the free atom in HSE06, in our DFT code (1 atoms): 280 s on 8 vCPUs (Intel Xeon).", "the free atom in DD-PBE0, in our DFT code (1 atoms): 95 s on 8 vCPUs (AMD EPYC 9755).", "the guest's own crystal, relaxed in r²SCAN, in our DFT code (1 atoms): 18 s on 8 vCPUs (Intel Xeon).", "the guest's own crystal, relaxed in r²SCAN+rVV10, in our DFT code (1 atoms): 19 s on 8 vCPUs (Intel Xeon).", "the guest's own crystal, relaxed in PBEsol, in our DFT code (1 atoms): 13 s on 8 vCPUs (Intel Xeon)."]}